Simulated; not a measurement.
{"formula": "Na3BiO3", "space_group": "I-43m", "property": "infrared spectrum", "method": {"name": "r²SCAN, from the harmonic vibrations at Γ and the Born charges", "program": "dft", "known_error": "In our tests of r²SCAN on 200 measured infrared and Raman lines of 41 crystals, half of the frequencies were within 1.6% and nine in ten within 7%, soft ones worst, but no intensity was compared with a measurement."}, "notes": ["By symmetry, the optical modes are 5A1 + 7E, seen in Raman spectra alone; 11T2, seen in both Raman and infrared spectra; and 2A2 + 9T1, seen in neither.", "Only a few kinds of bond are examined in naming a mode's motion, so it may also stretch others.", "The lines are at their harmonic, transverse frequencies. Stability away from Γ wasn't calculated. Intensities are areas, averaged over directions and for a mole of the formula as it's written. A relative one has the largest as 100, and is null where symmetry forbids the line. Only the main shares of the kinetic energy are given.", "The values leave out spin–orbit coupling.", "The remaining notes are on the crystal's structure and ground state.", "With spin–orbit coupling a gap in r²SCAN is usually too narrow, so it needn't be nearer the real one than the gap without."], "caution": "The crystal's structure or ground state is in some doubt; see the notes after the results.", "values": {"infrared_active_lines": 11, "strongest_line_cm-1": 539, "its_intensity_km_per_mol": 1204, "total_intensity_km_per_mol": 2461, "highest_polar_longitudinal_frequency_cm-1": 625, "lines": [{"frequency_cm-1": 65, "symmetry": "T1", "relative_intensity": null, "raman_active": false, "kinetic_energy": "Bi 85%", "motion": "shifts BiO₃ groups"}, {"frequency_cm-1": 78, "symmetry": "T2", "relative_intensity": 0, "raman_active": true, "kinetic_energy": "Bi 83%", "motion": "shifts BiO₃ groups"}, {"frequency_cm-1": 82, "symmetry": "E", "relative_intensity": null, "raman_active": true, "kinetic_energy": "Bi 90%", "motion": "shifts BiO₃ groups"}, {"frequency_cm-1": 90, "symmetry": "A1", "relative_intensity": null, "raman_active": true, "kinetic_energy": "Bi 85%", "motion": "shifts BiO₃ groups"}, {"frequency_cm-1": 140, "symmetry": "T2", "relative_intensity": 2, "raman_active": true, "kinetic_energy": "Na 60%, Bi 22%, O 19%"}, {"frequency_cm-1": 141, "symmetry": "T1", "relative_intensity": null, "raman_active": false, "kinetic_energy": "O 68%, Na 27%"}, {"frequency_cm-1": 149, "symmetry": "A2", "relative_intensity": null, "raman_active": false, "kinetic_energy": "Na 79%, O 21%"}, {"frequency_cm-1": 156, "symmetry": "T1", "relative_intensity": null, "raman_active": false, "kinetic_energy": "Na 96%"}, {"frequency_cm-1": 176, "symmetry": "T2", "relative_intensity": 1, "raman_active": true, "kinetic_energy": "Na 95%"}, {"frequency_cm-1": 179, "symmetry": "T1", "relative_intensity": null, "raman_active": false, "kinetic_energy": "Na 65%, O 34%"}, {"frequency_cm-1": 179, "symmetry": "E", "relative_intensity": null, "raman_active": true, "kinetic_energy": "Na 92%"}, {"frequency_cm-1": 195, "symmetry": "T1", "relative_intensity": null, "raman_active": false, "kinetic_energy": "Na 87%"}, {"frequency_cm-1": 197, "symmetry": "T2", "relative_intensity": 2, "raman_active": true, "kinetic_energy": "Na 89%"}, {"frequency_cm-1": 203, "symmetry": "T2", "relative_intensity": 4, "raman_active": true, "kinetic_energy": "Na 89%"}, {"frequency_cm-1": 205, "symmetry": "A1", "relative_intensity": null, "raman_active": true, "kinetic_energy": "Na 96%"}, {"frequency_cm-1": 209, "symmetry": "A2", "relative_intensity": null, "raman_active": false, "kinetic_energy": "O 79%, Na 21%", "motion": "turns BiO₃ groups"}, {"frequency_cm-1": 227, "symmetry": "T2", "relative_intensity": 24, "raman_active": true, "kinetic_energy": "O 68%, Na 31%", "motion": "turns BiO₃ groups"}, {"frequency_cm-1": 227, "symmetry": "T1", "relative_intensity": null, "raman_active": false, "kinetic_energy": "Na 92%"}, {"frequency_cm-1": 235, "symmetry": "E", "relative_intensity": null, "raman_active": true, "kinetic_energy": "Na 70%, O 30%"}, {"frequency_cm-1": 240, "symmetry": "E", "relative_intensity": null, "raman_active": true, "kinetic_energy": "Na 90%"}, {"frequency_cm-1": 247, "symmetry": "T2", "relative_intensity": 10, "raman_active": true, "kinetic_energy": "Na 92%"}, {"frequency_cm-1": 250, "symmetry": "T1", "relative_intensity": null, "raman_active": false, "kinetic_energy": "O 79%, Na 21%", "motion": "turns BiO₃ groups"}, {"frequency_cm-1": 256, "symmetry": "A1", "relative_intensity": null, "raman_active": true, "kinetic_energy": "Na 98%"}, {"frequency_cm-1": 266, "symmetry": "E", "relative_intensity": null, "raman_active": true, "kinetic_energy": "O 65%, Na 34%", "motion": "turns BiO₃ groups"}, {"frequency_cm-1": 294, "symmetry": "T2", "relative_intensity": 40, "raman_active": true, "kinetic_energy": "O 89%", "motion": "bends BiO₃ groups"}, {"frequency_cm-1": 312, "symmetry": "A1", "relative_intensity": null, "raman_active": true, "kinetic_energy": "O 93%", "motion": "bends BiO₃ groups"}, {"frequency_cm-1": 320, "symmetry": "E", "relative_intensity": null, "raman_active": true, "kinetic_energy": "O 88%", "motion": "bends BiO₃ groups"}, {"frequency_cm-1": 326, "symmetry": "T1", "relative_intensity": null, "raman_active": false, "kinetic_energy": "O 93%", "motion": "bends BiO₃ groups"}, {"frequency_cm-1": 331, "symmetry": "T2", "relative_intensity": 1, "raman_active": true, "kinetic_energy": "O 89%", "motion": "bends BiO₃ groups"}, {"frequency_cm-1": 539, "symmetry": "T2", "relative_intensity": 100, "raman_active": true, "kinetic_energy": "O 93%", "motion": "stretches Bi–O antisymmetrically"}, {"frequency_cm-1": 567, "symmetry": "T1", "relative_intensity": null, "raman_active": false, "kinetic_energy": "O 93%", "motion": "stretches Bi–O antisymmetrically"}, {"frequency_cm-1": 572, "symmetry": "E", "relative_intensity": null, "raman_active": true, "kinetic_energy": "O 94%", "motion": "stretches Bi–O antisymmetrically"}, {"frequency_cm-1": 598, "symmetry": "T2", "relative_intensity": 19, "raman_active": true, "kinetic_energy": "O 95%", "motion": "stretches Bi–O symmetrically"}, {"frequency_cm-1": 630, "symmetry": "A1", "relative_intensity": null, "raman_active": true, "kinetic_energy": "O 96%", "motion": "stretches Bi–O symmetrically"}]}, "structure": {"cell": {"a": 9.606}, "sites": [["Na", "24g", 0.1229, 0.1229, 0.4021], ["Bi", "8c", 0.3575, 0.3575, 0.3575], ["O", "24g", 0.1289, 0.1289, 0.6436]], "relaxed_in": "r²SCAN", "starting_structure": "a calculated one from the Materials Project"}, "ground_state": {"method": "r²SCAN", "program": "dft", "energy_above_hull_meV_per_atom": 0, "magnetic_order": "none"}, "notes_on_the_results": {"notes": ["The Born charges, as means over directions and each element's atoms, are 1.07 for Na, 2.03 for Bi and −1.75 for O. A line's dipole needn't follow from the mean Born charges, since their principal values run from −2.74 to −1.23 for O. A flat surface's strongest phonon polariton, at which the permittivity is −1, lies at 615 cm⁻¹, and most of its motion is that of lines of higher frequency than the one at 539 cm⁻¹.", "The remaining notes are on the crystal's structure and ground state.", "Learned potentials relaxed some other structures of this formula and put them higher, and DFT didn't calculate them, so one may still be lower.", "Without spin–orbit coupling, a wide gap in r²SCAN of an oxide of Bi is typically within about 10% of the measured edge of absorption."]}, "run_times": {"this_property": ["r²SCAN DFPT Γ-point phonons, permittivity and Born charges with their ground state (28 atoms, 3×3×3 k-mesh, further k-points of its own for the field's response): 87 s on 16 vCPUs (Intel Xeon)."]}}